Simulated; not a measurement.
{"formula": "AgBiSe2", "space_group": "R-3m", "property": "point defect", "of": {"defect": "interstitial Se"}, "method": {"name": "HSE06 supercell at one k-point, with the atoms held where r²SCAN left them after a search in PBEsol, and corrected for its size", "program": "VASP 6.6.1, with our DFT code for the band gap and the permittivities, and pydefect 0.10.1 for the correction"}, "notes": ["Charges from 0 to −2 were calculated, in a supercell of 48 atoms whose images lie 10.9 Å apart. There, at one mean-value k-point, away from Γ, VASP relaxed nine defect structures with PBEsol, and then, with r²SCAN, the best at each charge that the defect held. A relaxation stops, often at its first step in the second functional, once it is predicted to gain under 4 meV more in the first or 8 meV in the second, and that gain is counted. One that runs out of steps may have up to 50 meV left. The size correction (after Kumagai and Oba) uses a static permittivity of 41 to 105 by axis.", "Only its likeliest places were calculated, so a lower one may have been missed. Only the nearest neighbours are listed, so longer bonds may be left out.", "The remaining notes are on the crystal's structure and ground state.", "A measured crystal that otherwise matches it is reported with a distortion to a lower symmetry, which the calculated one lacks.", "r²SCAN puts Cu's and Ag's filled d levels too high, so such a compound's gap is typically 0.6 to 1.1 eV too narrow, and can close.", "With spin–orbit coupling a gap in r²SCAN is usually too narrow, so it needn't be nearer the real one than the gap without."], "caution": "The crystal's structure or ground state is in some doubt; see the notes after the results.", "values": {"host_band_gap_eV": 0.72, "stable_charges": [0], "further_charges_may_be_stable": true, "transition_levels": []}, "structure": {"cell": {"a": 4.171, "c": 19.801}, "sites": [["Ag", "3a", 0, 0, 0], ["Bi", "3b", 0, 0, 0.5], ["Se", "6c", 0, 0, 0.2538]], "relaxed_in": "r²SCAN", "starting_structure": "a measured one from the Crystallography Open Database"}, "ground_state": {"method": "r²SCAN", "program": "our DFT code", "energy_above_hull_meV_per_atom": 0, "magnetic_order": "none"}, "notes_on_the_results": {"notes": ["VASP then ran HSE06 on two of the defect's structures and on the perfect cell, with the atoms held. Those are the states that were stable in r²SCAN or might become so, and the hybrid hasn't tested any other charge. The valence-band top is the perfect cell's highest level, moved by r²SCAN's step from its k-point to the true top, and the gap of 0.7 eV is HSE06's by our DFT code. These values leave out spin–orbit coupling, which narrows the ground state's gap by 0.28 eV.", "The defect is neutral at every Fermi level, with no level found in the gap. No positive state was found to be stable in the gap. No negative state was found to be stable in the gap (though the crossing (0/−2) lies only 0.32 eV inside the conduction band).", "Counting from the valence-band top, the study from r²SCAN's energies, in the same gap, has no level in the gap.", "At a charge of 0, it has 1 Se at 2.32 Å and 2 Ag at 2.59 Å, and one Se atom has moved 1.2 Å away from it.", "No run was made at a positive charge, since the search stops where PBEsol shows no level of the defect's own for more holes, so such a state isn't ruled out.", "The remaining notes are on the crystal's structure and ground state.", "The crystal's relaxation began in space group P-3m1 with 12 atoms in the primitive cell, and ended within 0.03 Å of the higher symmetry of space group R-3m.", "Learned potentials relaxed some other structures of this formula and put them higher, and DFT didn't calculate them, so one may still be lower."], "on_the_method": {"known_error": "This sort of defect wasn't checked systematically, but donors' levels deeper than 0.1 eV were 0.3 eV from measured ones on average, and anion vacancies' 0.5 eV."}}, "run_times": {"this_property": ["Our DFT code, HSE06 single point with band energies (4 atoms, 196 k-points, bands at 7 k-points): 80 s on 16 vCPUs (AMD EPYC).", "Our DFT code, HSE06 single point (4 atoms, 196 k-points): 23 s on 16 vCPUs (AMD EPYC).", "Our DFT code, r²SCAN single point with band energies (4 atoms, 196 k-points, bands at 4 k-points): 7 s on 4 vCPUs (AMD EPYC).", "Our DFT code, r²SCAN DFPT Γ-point phonons, permittivity and Born charges with their ground state (4 atoms, 256 k-points, 1,372-point k-mesh for the density and further k-points of its own for the field's response): 53 s on 16 vCPUs (AMD EPYC).", "pydefect, finite-size charge corrections, 6 runs: 3 s each on 4 vCPUs, summing to 18 s.", "Its runs, timed or not, include those on the perfect crystal, and the semilocal search for the defect's structures."]}}